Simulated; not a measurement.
{"formula": "C14H16N2O6", "space_group": "P2_1/c", "property": "Bader charges", "method": {"name": "r²SCAN+rVV10, with Bader's analysis of the density", "program": "our DFT code", "known_error": "In our tests on over 100 crystals, our DFT code's and VASP's mean charges of an element differed by 0.01 e in the median, and by about 0.3 e at most, in perchlorates, where our DFT code's match a calculation with all the electrons."}, "notes": ["Sites are numbered by element in the order of the structure's list, and are given only where an element's atoms differ by 0.05 e or more.", "A Bader charge is not an oxidation state: in a salt it's usually smaller, and in an alloy it also counts how the atoms share the space.", "Our own script averages the atoms' charges, and gives any maximum of the density on a bond between two like atoms of a non-metal or metalloid to those atoms.", "The remaining notes are on the crystal's structure and ground state.", "In a crystal of molecules, the gap in r²SCAN+rVV10 was typically 35 to 45% narrower than by G₀W₀ in our tests."], "caution": "The crystal's structure or ground state is in some doubt; see the notes after the results.", "values": {"mean_charges_e": {"C": 0.55, "H": 0.13, "O": -1.21, "N": -1.31}, "charges_of_unlike_sites_e": {"C1": -0.04, "C2": -0.02, "C3": -0.04, "C4": 1.52, "C5": 0.37, "C6": 1.68, "C7": 0.41, "H1": 0.07, "H2": 0.08, "H3": 0.5, "H4": 0.09, "H5": 0.12, "H6": 0.08, "H7": 0.07, "H8": 0.06, "O1": -1.24, "O2": -1.24, "O3": -1.15}, "mean_basin_volumes_Å3": {"C": 8.3, "H": 5.6, "O": 16.7, "N": 13.6}}, "structure": {"cell": {"a": 16.24, "b": 4.989, "c": 8.367, "beta": 98.01}, "sites": [["C", "4e", 0.0248, 0.1978, 0.3999], ["C", "4e", 0.053, 0.711, 0.0505], ["C", "4e", 0.0786, 0.5135, 0.9504], ["C", "4e", 0.1596, 0.549, 0.8881], ["C", "4e", 0.2664, 0.1404, 0.2491], ["C", "4e", 0.3388, 0.4872, 0.8566], ["C", "4e", 0.4401, 0.676, 0.3711], ["H", "4e", 0.043, 0.1503, 0.819], ["H", "4e", 0.0948, 0.6249, 0.5881], ["H", "4e", 0.176, 0.142, 0.8552], ["H", "4e", 0.2519, 0.4808, 0.6401], ["H", "4e", 0.2853, 0.3394, 0.2142], ["H", "4e", 0.4161, 0.5846, 0.4736], ["H", "4e", 0.4927, 0.6945, 0.9135], ["H", "4e", 0.4579, 0.5236, 0.2896], ["O", "4e", 0.1911, 0.7255, 0.3817], ["O", "4e", 0.3619, 0.0761, 0.4953], ["O", "4e", 0.3746, 0.675, 0.7767], ["N", "4e", 0.1941, 0.1686, 0.3309]], "relaxed_in": "r²SCAN+rVV10", "starting_structure": "a measured one from the Crystallography Open Database"}, "ground_state": {"method": "r²SCAN+rVV10", "program": "our DFT code", "energy_above_hull_meV_per_atom": 193, "magnetic_order": "none"}, "notes_on_the_results": {"notes": ["The remaining notes are on the crystal's structure and ground state.", "The crystal's relaxation moved far from the starting structure.", "Its volume ends 11% smaller and its cell's c ends 7% shorter than in the measured structure from which it began. The calculation leaves out thermal and zero-point expansion."]}, "run_times": {"this_property": ["Our DFT code, r²SCAN+rVV10 single point with Bader charges (76 atoms, 70 k-points): 48 s on 16 vCPUs (Intel Xeon)."]}}